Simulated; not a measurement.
{"formula": "Ag3NbTe4", "space_group": "P-43m", "property": "infrared spectrum", "method": {"name": "r²SCAN+rVV10, from the harmonic vibrations at Γ and the Born charges, with the response to a field in r²SCAN", "program": "dft", "known_error": "In our tests of r²SCAN on 200 measured infrared and Raman lines of 41 crystals, half of the frequencies were within 1.6% and nine in ten within 7%, soft ones worst, but no intensity was compared with a measurement."}, "notes": ["By symmetry, the optical modes are A1 + E, seen in Raman spectra alone; 4T2, seen in both Raman and infrared spectra; and 2T1, seen in neither.", "Only a few kinds of bond are examined in naming a mode's motion, so it may also stretch others.", "The lines are at their harmonic, transverse frequencies. Stability away from Γ wasn't calculated. Intensities are areas, averaged over directions and for a mole of the formula as it's written. A relative one has the largest as 100, and is null where symmetry forbids the line. Only the main shares of the kinetic energy are given.", "The values leave out spin–orbit coupling.", "The remaining notes are on the crystal's structure and ground state.", "r²SCAN+rVV10 puts Cu's and Ag's filled d levels too high, so such a compound's gap is typically 0.6 to 1.1 eV too narrow, and can close."], "values": {"infrared_active_lines": 4, "strongest_line_cm-1": 234, "its_intensity_km_per_mol": 104, "total_intensity_km_per_mol": 148, "highest_polar_longitudinal_frequency_cm-1": 236, "lines": [{"frequency_cm-1": 36, "symmetry": "T1", "relative_intensity": null, "raman_active": false, "kinetic_energy": "Ag 56%, Te 44%"}, {"frequency_cm-1": 83, "symmetry": "T2", "relative_intensity": 38, "raman_active": true, "kinetic_energy": "Te 53%, Ag 42%"}, {"frequency_cm-1": 116, "symmetry": "T2", "relative_intensity": 4, "raman_active": true, "kinetic_energy": "Ag 71%, Nb 16%", "motion": "stretches Ag–Te"}, {"frequency_cm-1": 134, "symmetry": "E", "relative_intensity": null, "raman_active": true, "kinetic_energy": "Te 100%"}, {"frequency_cm-1": 151, "symmetry": "T1", "relative_intensity": null, "raman_active": false, "kinetic_energy": "Te 56%, Ag 44%", "motion": "stretches Ag–Te"}, {"frequency_cm-1": 153, "symmetry": "T2", "relative_intensity": 0, "raman_active": true, "kinetic_energy": "Te 52%, Ag 48%", "motion": "stretches Ag–Te"}, {"frequency_cm-1": 160, "symmetry": "A1", "relative_intensity": null, "raman_active": true, "kinetic_energy": "Te 100%"}, {"frequency_cm-1": 234, "symmetry": "T2", "relative_intensity": 100, "raman_active": true, "kinetic_energy": "Nb 69%, Te 27%", "motion": "stretches Nb–Te"}]}, "structure": {"cell": {"a": 6.336}, "sites": [["Ag", "3c", 0, 0.5, 0.5], ["Nb", "1b", 0.5, 0.5, 0.5], ["Te", "4e", 0.2533, 0.2533, 0.2533]], "relaxed_in": "r²SCAN+rVV10", "starting_structure": "a calculated one, made by putting other elements into a structure from the Materials Project or the Crystallography Open Database and relaxing it with the learned potential PET-OMat"}, "ground_state": {"method": "r²SCAN+rVV10", "program": "dft", "energy_above_hull_meV_per_atom": 9, "magnetic_order": "none"}, "notes_on_the_results": {"notes": ["The Born charges, as means over directions and each element's atoms, are 0.33 for Ag, 1.12 for Nb and −0.53 for Te. A line's dipole needn't follow from the mean Born charges, since their principal values run from −1.80 to 0.11 for Te. A flat surface's strongest phonon polariton, at which the permittivity is −1, lies at 235 cm⁻¹."]}, "run_times": {"this_property": ["r²SCAN+rVV10 finite-difference Γ-point phonons with their ground state (8 atoms, 54 k-points): 23 s on 16 vCPUs (AMD EPYC).", "r²SCAN DFPT permittivity and Born charges with their ground state (8 atoms, 54 k-points, further k-points of its own for the field's response): 31 s on 4 vCPUs (AMD EPYC).", "Together these used 8.2 vCPU-minutes."]}}